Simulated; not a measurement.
{"formula": "NaLuGeO4", "space_group": "Pnma", "property": "refractive index and optical absorption", "method": {"name": "r²SCAN by independent particles, moved to HSE06's gap, without excitons, local fields, phonons or spin–orbit coupling", "program": "dft", "known_error": "In our tests on 54 crystals with direct gaps over 1.2 eV, it missed the refractive index measured below the gap by 3% on average, while Abbe numbers were about a quarter too high, and absorption near the edge was often only half the measured."}, "notes": ["r²SCAN puts lutetium's filled 4f level too high, so it may form the valence top here or mix into it, where a real crystal's doesn't.", "The remaining notes are on the crystal's structure and ground state.", "The gap in r²SCAN is typically 20 to 30% too narrow, by our tests."], "structure": {"cell": {"a": 11.248, "b": 6.337, "c": 5.233}, "sites": [["Na", "4a", 0, 0, 0], ["Lu", "4c", 0.2233, 0.25, 0.4957], ["Ge", "4c", 0.4023, 0.25, 0.0531], ["O", "4c", 0.047, 0.25, 0.3278], ["O", "4c", 0.3891, 0.25, 0.7245], ["O", "8d", 0.1753, 0.5401, 0.7092]], "relaxed_in": "r²SCAN", "starting_structure": "a calculated one from the Materials Project"}, "values": {"refractive_index_at_long_wavelengths": 1.74, "electronic_permittivity": 3.02, "refractive_index_at_589_nm": 1.76, "refractive_index_at_589_nm_by_polarisation": {"along a": 1.77, "along b": 1.74, "along c": 1.76}, "birefringence_at_long_wavelengths": 0.026, "birefringence_at_589_nm": 0.027, "abbe_number": 53, "onset_of_direct_absorption_at_1_per_μm_eV": 5.67, "onset_above_band_gap_eV": 0.16, "onset_of_direct_absorption_at_10_per_μm_eV": 6.64, "direct_absorption_at_589_nm_per_μm": 0, "efficiency_of_an_ideal_solar_cell_0.5_μm_thick_by_direct_absorption_percent": 0.0}, "ground_state": {"method": "r²SCAN", "program": "dft", "energy_above_hull_meV_per_atom": 0, "magnetic_order": "none"}, "notes_on_the_results": {"notes": ["Every transition is moved up by 1.29 eV, which makes the least direct gap 5.54 eV, as in HSE06. The band gap in HSE06 is 5.51 eV, and without phonons nothing is absorbed between the two.", "The transition across r²SCAN's least direct gap, at Γ, is forbidden or nearly so: its Kane energy 2|p|²/m is under 0.01 eV. The first transition at that point whose mean Kane energy is 1 eV or more lies 0.08 eV higher.", "Some polarisation reaches 1 per μm at 5.62 eV, and at 5.83 eV all of them do, a spread of 0.21 eV. By axis, it is first reached at 5.77 eV along a, 5.62 eV along b and 5.83 eV along c.", "Up to 13 eV, the mean ε₂, smoothed by 0.1 eV, has peaks of 4.7 at 9.5 eV and 3.2 at 11.8 eV.", "The onsets share the error of HSE06's gap. In our tests on crystals other than halides to which it gave 4 to 6 eV, HSE06 missed 14 measured band gaps by 0.4 eV on average, nearly always too narrow, and 28 edges of absorption by as much, either way."]}, "run_times": {"this_property": ["HSE06 single point with band energies (28 atoms, 18 k-points, bands at 6 k-points): 52 s on 16 vCPUs (AMD EPYC).", "r²SCAN single point with independent-particle optics, 2 runs (28 atoms, 48 k-points): 38 s (1 k-point for the optics, 68 empty bands) and 12 min (102 empty bands, k·p interpolation between the k-points) on 4 vCPUs (AMD EPYC).", "Together these used 63 vCPU-minutes."]}}